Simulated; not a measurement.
{"formula": "La8Co4Au", "space_group": "C2/m", "property": "magnetic ground state among collinear orders", "method": {"name": "r²SCAN", "program": "dft", "known_error": "On metals of V to Ni other than oxides and halides in our tests, it told rightly whether a magnet has a net moment or is an antiferromagnet in 82 of 96, made strong magnets' net moments 14% too large on average, and gave moments to 13 of 22 that have no magnetic order. Its competing phases and elements may have used any of our builds. Put on one zero, their energies agreed within 0.13 meV per atom in nine of ten, but about one magnetic run in fifty ended in another state."}, "notes": ["The values leave out spin–orbit coupling.", "r²SCAN puts the magnetic metals Cr, Fe and Co too low in energy beside many of their compounds, so one that has been made can seem unstable, most of all where that element is among its competing phases."], "caution": "Some of these results are doubtful; see the notes after them.", "values": {"magnetic_order": "none", "kind_of_order_is_decided_in_this_method": true, "net_moment_μB_per_formula_unit": 0.0}, "structure": {"cell": {"a": 13.302, "b": 8.258, "c": 8.787, "beta": 128}, "sites": [["La", "4i", 0.1714, 0, 0.1778], ["La", "4i", 0.2771, 0, 0.8393], ["La", "8j", 0.054, 0.2932, 0.3262], ["Co", "4g", 0, 0.3327, 0], ["Co", "4i", 0.1896, 0, 0.46], ["Au", "2c", 0, 0, 0.5]], "relaxed_in": "r²SCAN", "starting_structure": "a calculated one from the Alexandria database"}, "ground_state": {"method": "r²SCAN", "program": "dft", "energy_above_hull_meV_per_atom": 108}, "notes_on_the_results": {"notes": ["The crystal's relaxation moved far from the starting structure.", "No lower state came from starting with parallel or opposed spins."]}}